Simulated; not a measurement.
{"subject": "Diffusion of La along the coincidence interface of Rh(111) with O-terminated α-quartz SiO2(0001)", "series": ["Solutes and the host's own atoms diffusing along the coincidence interface of Rh(111) with O-terminated α-quartz SiO2(0001), in which the moving element changes", "Diffusion of La along interfaces of Rh (fcc), in which the liner or cap changes"], "method": "Plane-wave PAW r²SCAN, at a cutoff of 540 eV, with no spin–orbit coupling, zero-point energy, tunnelling or entropy. The periodic cell has 160 sites and one defect, 9.7 Å from its images. Its size is fixed, as are the atoms at its second interface, 14.8 Å away through the Rh and 11.1 Å on the other side. The perfect crystal's cell has 108 sites, and meshes that are about as dense. A learned potential proposed the defect's forms and the hops between them, some of several atoms at once, from 4.5 Å into the Rh, where heights are negative, to 1.0 Å beyond the interface. The guest wasn't tried on the sites of the SiO2 or inside that, where it may lie lower. An optimiser of ours then relaxed on r²SCAN's forces the forms that might be lowest, and the forms and saddles of the lowest routes, aiming at 0.03 eV/Å, on 6 k-points and with a Gaussian smearing of 0.25 eV. Those runs had no spin. It passed by those of the host's hops that the potential, corrected by the case's DFT results, put about 0.3 eV or more under their route's top. For some lesser hop it found only a path that stays under the route's top, and no saddle. Hops in which atoms pass from site to site in a ring round the cell were left out. Each relaxed hop was traced from end to end, in steps that move no atom by more than about 1 Å, so a short one may have no points but its ends and its top. No frequencies were calculated. Each energy is a single point on 28 k-points, with a search for lower electronic states, extrapolated from a smearing of 0.15 eV. There the program solves a few k-points and interpolates to the rest, and the search's trials take a coarser mesh. The other methods are such single points on r²SCAN's deciding structures, on 28 k-points, scaled to their own volume of Rh: PBEsol (510 eV, lengths × 0.9943) and RPBE (510 eV, lengths × 1.0142). Lengths, charges and moments are r²SCAN's. A route is a chain of hops that carries La on without end, at least partly along the named direction, and its migration barrier is its highest point over that defect's lowest form. A guest and its vacancy or extra atom travel together, within about half the cell's width, so routes on which they part are left out. Each activation energy counts from the lowest state in its own cell, so where the interface binds the mover it can have a higher one than the crystal and still carry more. An activation energy adds the cost of forming that defect from the lowest state of La in the same cell, with the host's atoms taken from or given to the perfect crystal.", "known_errors": "In random cases without a gap, a second search, twice as hard and on another potential, changed the easiest direction's value by 0.03 eV on average (2% of the mean value), and by over 0.1 eV in 4 of 32, and the other direction's by 0.02 eV on average (1% of the mean value), and by over 0.1 eV in 3 of 32. In tests, mostly of metals' grain boundaries, a new search in a cell of about twice the area changed the easiest direction's value by 0.15 eV on average (8% of the mean value), and by over 0.1 eV in 7 of 12, and the other direction's by 0.13 eV on average (6% of the mean value), and by over 0.1 eV in 3 of 11. One ordered boundary or interface at 0 K isn't a real one, which is more disordered and has many routes.", "lab_check": "This sort missed its lab check, of activation energies along wires' interfaces. Differences between liners or caps were off by 0.39 eV, or 128% of their measured size. Real liners and caps are often amorphous, and ours are crystals.", "clean_interface": {"method": "r²SCAN", "surface_cells_of_wire_and_partner": [13, 4], "angle_between_their_shortest_lattice_vectors_deg": 13.9, "wire_strain_percent": 0, "partner_principal_strains_percent": [-1.5, -1.5], "wire_thickness_A": 14.8, "partner_thickness_A": 11.1, "wire_atoms_in_a_full_layer": 13, "wire_atoms_added_at_the_interface": 1, "wires_outer_layers": [{"atoms": 1, "spacing_from_the_partners_first_layer_A": -0.61}, {"atoms": 13, "spacing_from_the_partners_first_layer_A": 1.71}], "pairs_across_the_interface": {"Rh-O": {"shortest_A": 1.97, "within_2.5_A": {"pairs_per_nm2": 20.9, "mean_A": 2.13}}, "Rh-Si": {"shortest_A": 2.73, "within_3.04_A": {"pairs_per_nm2": 3.7, "mean_A": 2.9}}}, "work_of_parting_one_layer_within_the_wire_J_m2": 4.72, "found_by": "learned potentials' searches over translations and the number of the wire's atoms, with the lowest forms relaxed in r²SCAN. The orientation and termination were chosen, and the interface was kept sharp."}, "doubts": ["Some of these results are doubtful; see the notes after them."], "in_the_perfect_crystal": [{"defect": "La on a site", "searched": {"PET-MAD": {"starts": 5, "forms": 1}, "r²SCAN": {"forms": 1}}, "forms": [{"form": "A", "La": {"neighbours_A": {"Rh": [2.78, 2.78, 2.78, 2.78, 2.78, 2.78, 2.78, 2.78, 2.78, 2.78, 2.78, 2.79]}, "next_atom_beyond_those_A": 3.79, "Voronoi_volume_A3": 15.2, "from_the_nearest_Rh_site_A": 0.0, "Bader_charge_e": 1.2}, "over_the_lowest_form_eV": {"r²SCAN": 0.0}}], "lowest_form_over_the_lowest_state_of_La_here_eV": {"r²SCAN": 0.0, "PBEsol": 0.0, "RPBE": 0.0}}, {"defect": "La in place of Rh, with one Rh vacancy", "searched": {"PET-MAD": {"starts": 20, "forms": 7, "paths": 16}, "r²SCAN": {"forms": 2, "paths": 1}}, "forms": [{"form": "A", "La": {"neighbours_A": {"Rh": [2.53, 2.53, 2.53, 2.53]}, "next_atom_beyond_those_A": 3.05, "Voronoi_volume_A3": 18.4, "from_the_nearest_Rh_site_A": 1.33, "Bader_charge_e": 1.28}, "emptiest_Rh_site_before_it_was_emptied": {"neighbours_A": {"Rh": [2.69, 2.69, 2.69, 2.69, 2.69, 2.69, 2.69, 2.69, 2.69, 2.69, 2.69, 2.69]}, "next_atom_beyond_those_A": 3.8, "Voronoi_volume_A3": 13.7}, "nearest_atom_to_that_site_now_A": 1.36, "La_to_that_A": 1.36, "over_the_lowest_form_eV": {"r²SCAN": 0.0}}, {"form": "B", "La": {"neighbours_A": {"Rh": [2.77, 2.77, 2.78, 2.78, 2.78, 2.79, 2.79, 2.79, 2.79, 2.8, 2.8, 2.81]}, "next_atom_beyond_those_A": 3.76, "Voronoi_volume_A3": 15.3, "from_the_nearest_Rh_site_A": 0.04, "Bader_charge_e": 1.2}, "emptiest_Rh_site_before_it_was_emptied": {"neighbours_A": {"Rh": [2.69, 2.69, 2.69, 2.69, 2.69, 2.69, 2.69, 2.69, 2.69, 2.69, 2.69, 2.69]}, "next_atom_beyond_those_A": 3.8, "Voronoi_volume_A3": 13.7}, "nearest_atom_to_that_site_now_A": 2.56, "La_to_that_A": 4.62, "over_the_lowest_form_eV": {"r²SCAN": 1.11}}], "lowest_form_over_the_lowest_state_of_La_here_eV": {"r²SCAN": 0.64, "PBEsol": 0.9, "RPBE": 0.68}, "main_hops": [{"hop": 1, "between_forms": ["A", "B"], "atoms_that_move_A": [["Rh", 2.54], ["La", 1.33]], "La_at_the_top": {"neighbours_A": {"Rh": [2.64, 2.64, 2.66, 2.71, 2.81, 2.83, 2.94, 2.95, 2.97, 2.98, 3.06, 3.11]}, "next_atom_beyond_those_A": 3.5, "Voronoi_volume_A3": 16.4, "Bader_charge_e": 1.25}, "top_over_its_two_ends_eV": {"r²SCAN": [2.06, 0.95]}, "top_over_the_lowest_form_eV": {"r²SCAN": 2.06}}], "lowest_route_in_any_direction": {"hops_in_a_repeat": 4, "repeat_A": 2.69, "highest_hop": 1, "migration_barrier_eV": {"r²SCAN": 2.06, "PBEsol": 2.16, "RPBE": 1.85}}}, {"defect": "La as an interstitial, or on a site beside an interstitial Rh atom", "not_calculated": "The learned potential put this defect's forms, and any routes that it found, over 1 eV above another's."}], "at_the_interface": [{"defect": "La on a site", "searched": {"PET-MAD": {"starts": 42, "forms": 27}, "r²SCAN": {"forms": 2}}, "forms": [{"form": "A", "La": {"height_A": 0.42, "neighbours_A": {"O": [2.32, 2.45, 2.52, 2.57, 2.81], "Si": [2.97], "Rh": [2.98]}, "next_atom_beyond_those_A": 3.0, "Voronoi_volume_A3": 16.5, "from_the_nearest_Rh_site_A": 1.42, "Bader_charge_e": 1.89}, "host_atoms_well_off_their_sites": 4, "over_the_lowest_form_eV": {"r²SCAN": 0.0}}], "lowest_form_over_the_lowest_state_of_La_here_eV": {"r²SCAN": 0.29, "PBEsol": 0.76, "RPBE": 0.81}}, {"defect": "La in place of Rh, with one Rh vacancy", "searched": {"PET-MAD": {"starts": 292, "forms": 246, "paths": 289}, "r²SCAN": {"forms": 40, "paths": 9, "further_tops_looked_at": 14}}, "forms": [{"form": "A", "La": {"height_A": 0.59, "neighbours_A": {"O": [2.34, 2.35, 2.49, 2.56, 2.63]}, "next_atom_beyond_those_A": 2.93, "Voronoi_volume_A3": 16.5, "from_the_nearest_Rh_site_A": 1.59, "Bader_charge_e": 1.95}, "emptiest_Rh_site_before_it_was_emptied": {"height_A": 1.38, "neighbours_A": {"O": [1.97, 2.06, 2.07, 2.1]}, "next_atom_beyond_those_A": 2.46, "Voronoi_volume_A3": 12.4}, "nearest_atom_to_that_site_now_A": 1.88, "La_to_that_A": 2.92, "host_atoms_well_off_their_sites": 1, "over_the_lowest_form_eV": {"r²SCAN": 0.0}}, {"form": "B", "La": {"height_A": 0.58, "neighbours_A": {"O": [2.43, 2.52, 2.55, 2.64, 2.64, 2.73, 2.75], "Si": [2.86], "Rh": [3.06]}, "next_atom_beyond_those_A": 3.1, "Voronoi_volume_A3": 16.3, "from_the_nearest_Rh_site_A": 1.53, "Bader_charge_e": 1.96}, "emptiest_Rh_site_before_it_was_emptied": {"height_A": 1.38, "neighbours_A": {"O": [1.97, 2.06, 2.07, 2.1]}, "next_atom_beyond_those_A": 2.46, "Voronoi_volume_A3": 12.4}, "nearest_atom_to_that_site_now_A": 1.9, "La_to_that_A": 4.27, "host_atoms_well_off_their_sites": 2, "over_the_lowest_form_eV": {"r²SCAN": 0.04}}, {"form": "C", "La": {"height_A": 0.15, "neighbours_A": {"O": [2.31, 2.54, 2.59], "Rh": [2.66, 2.79]}, "next_atom_beyond_those_A": 3.04, "Voronoi_volume_A3": 18.6, "from_the_nearest_Rh_site_A": 1.5, "Bader_charge_e": 1.88}, "emptiest_Rh_site_before_it_was_emptied": {"height_A": -0.92, "neighbours_A": {"O": [2.01]}, "next_atom_beyond_those_A": 2.61, "Voronoi_volume_A3": 13.8}, "nearest_atom_to_that_site_now_A": 1.91, "La_to_that_A": 1.93, "over_the_lowest_form_eV": {"r²SCAN": 1.53}}, {"form": "D", "La": {"height_A": -0.11, "neighbours_A": {"O": [2.28, 2.54, 2.88, 3.05], "Rh": [2.76, 2.9, 3.09], "Si": [3.05]}, "next_atom_beyond_those_A": 3.44, "Voronoi_volume_A3": 19.8, "from_the_nearest_Rh_site_A": 1.4, "Bader_charge_e": 1.82}, "emptiest_Rh_site_before_it_was_emptied": {"height_A": -0.92, "neighbours_A": {"O": [2.27], "Rh": [2.61, 2.65, 2.67, 2.67, 2.68, 2.7, 2.71, 2.73, 2.77]}, "next_atom_beyond_those_A": 3.11, "Voronoi_volume_A3": 14.8}, "nearest_atom_to_that_site_now_A": 1.94, "La_to_that_A": 2.41, "host_atoms_well_off_their_sites": 2, "over_the_lowest_form_eV": {"r²SCAN": 3.11}}], "lowest_form_over_the_lowest_state_of_La_here_eV": {"r²SCAN": 0.0, "PBEsol": 0.0, "RPBE": 0.0}, "main_hops": [{"hop": 1, "between_forms": ["one that isn't listed", "one that isn't listed"], "atoms_that_move_A": [["Rh", 2.99]], "Rh_at_the_top": {"height_A": -0.97, "neighbours_A": {"O": [2.16, 2.16], "Rh": [2.39, 2.55, 2.66, 2.67], "Si": [2.78], "La": [2.8]}, "next_atom_beyond_those_A": 3.2, "Voronoi_volume_A3": 14.7, "Bader_charge_e": 0.29}, "top_over_the_lowest_form_eV": {"r²SCAN": 3.36}}, {"hop": 2, "between_forms": ["D", "C"], "atoms_that_move_A": [["Rh", 2.06], ["Rh", 1.45], ["La", 1.44], ["O", 0.82]], "La_at_the_top": {"height_A": 0.15, "neighbours_A": {"O": [2.25, 2.61, 2.64], "Rh": [2.38]}, "next_atom_beyond_those_A": 3.13, "Voronoi_volume_A3": 19.0, "Bader_charge_e": 1.75}, "top_over_its_two_ends_eV": {"r²SCAN": [0.34, 1.92]}, "top_over_the_lowest_form_eV": {"r²SCAN": 3.45}}], "lowest_route_along_[-101]": {"hops_in_a_repeat": 15, "repeat_A": {"[-101]": 6.72, "[1-21]": 6.98}, "highest_hop": 2, "migration_barrier_eV": {"r²SCAN": 3.45, "PBEsol": 4.09, "RPBE": 3.69}}, "lowest_route_along_[1-21]": {"hops_in_a_repeat": 15, "repeat_A": {"[-101]": 6.72, "[1-21]": 6.98}, "highest_hop": 2, "migration_barrier_eV": {"r²SCAN": 3.45, "PBEsol": 4.09, "RPBE": 3.69}}}, {"defect": "La as an interstitial, or on a site beside an interstitial Rh atom", "searched": {"PET-MAD": {"starts": 317, "forms": 135, "paths": 187}, "r²SCAN": {"forms": 22, "paths": 10, "further_tops_looked_at": 8}}, "forms": [{"form": "A", "La": {"height_A": 0.29, "neighbours_A": {"O": [2.37, 2.49, 2.49, 2.51]}, "next_atom_beyond_those_A": 2.92, "Voronoi_volume_A3": 16.3, "from_the_nearest_Rh_site_A": 1.23, "Bader_charge_e": 1.9}, "Rh_atom_farthest_off_a_site": {"height_A": 0.99, "neighbours_A": {"O": [2.03, 2.03]}, "next_atom_beyond_those_A": 2.24, "Voronoi_volume_A3": 13.6, "from_the_nearest_Rh_site_A": 2.22}, "La_to_that_A": 4.84, "host_atoms_well_off_their_sites": 2, "over_the_lowest_form_eV": {"r²SCAN": 0.0}}, {"form": "B", "La": {"height_A": 0.29, "neighbours_A": {"O": [2.3, 2.4, 2.47, 2.65, 2.69], "Si": [2.85], "Rh": [2.86, 2.87]}, "next_atom_beyond_those_A": 3.05, "Voronoi_volume_A3": 16.2, "from_the_nearest_Rh_site_A": 1.39, "Bader_charge_e": 1.88}, "Rh_atom_farthest_off_a_site": {"height_A": 0.99, "neighbours_A": {"O": [1.93, 1.99]}, "next_atom_beyond_those_A": 2.52, "Voronoi_volume_A3": 13.2, "from_the_nearest_Rh_site_A": 2.35}, "La_to_that_A": 3.88, "host_atoms_well_off_their_sites": 1, "over_the_lowest_form_eV": {"r²SCAN": 0.35}}, {"form": "C", "La": {"height_A": 0.43, "neighbours_A": {"O": [2.37, 2.42, 2.53, 2.65, 2.85], "Rh": [2.94, 2.96], "Si": [2.95]}, "next_atom_beyond_those_A": 3.02, "Voronoi_volume_A3": 16.5, "from_the_nearest_Rh_site_A": 1.39, "Bader_charge_e": 1.91, "moment_muB": -0.0}, "Rh_atom_farthest_off_a_site": {"height_A": 0.84, "neighbours_A": {"O": [2.0, 2.02]}, "next_atom_beyond_those_A": 2.37, "Voronoi_volume_A3": 13.6, "from_the_nearest_Rh_site_A": 2.2}, "La_to_that_A": 3.34, "host_atoms_well_off_their_sites": 4, "over_the_lowest_form_eV": {"r²SCAN": 1.16}}], "lowest_form_over_the_lowest_state_of_La_here_eV": {"r²SCAN": 1.41, "PBEsol": 2.14, "RPBE": 2.21}, "main_hops": [{"hop": 1, "between_forms": ["C", "one that isn't listed"], "atoms_that_move_A": [["Rh", 2.96], ["Rh", 2.46], ["O", 0.88]], "Rh_at_the_top": {"height_A": 0.11, "neighbours_A": {"O": [1.98], "Rh": [2.32, 2.34, 2.43]}, "next_atom_beyond_those_A": 2.68, "Voronoi_volume_A3": 15.2, "Bader_charge_e": 0.21}, "top": "A saddle that converged only to 0.21 eV/Å.", "top_over_the_lowest_form_eV": {"r²SCAN": 3.31}}, {"hop": 2, "between_forms": ["B", "C"], "atoms_that_move_A": [["La", 3.13], ["Rh", 2.7], ["O", 1.09]], "La_at_the_top": {"height_A": 0.97, "neighbours_A": {"O": [2.29, 2.42, 2.45, 2.46, 2.62, 2.82], "Rh": [2.38], "Si": [2.82]}, "next_atom_beyond_those_A": 3.01, "Voronoi_volume_A3": 13.7, "Bader_charge_e": 1.85}, "top": "A saddle that converged only to 0.04 eV/Å.", "top_over_its_two_ends_eV": {"r²SCAN": [3.06, 2.24]}, "top_over_the_lowest_form_eV": {"r²SCAN": 3.41}}], "lowest_route_along_[-101]": {"hops_in_a_repeat": 7, "repeat_A": {"[-101]": 6.72, "[1-21]": 6.98}, "highest_hop": 2, "migration_barrier_eV": {"r²SCAN": 3.41, "PBEsol": 3.55, "RPBE": 2.88}}, "lowest_route_along_[1-21]": {"hops_in_a_repeat": 7, "repeat_A": {"[-101]": 6.72, "[1-21]": 6.98}, "highest_hop": 2, "migration_barrier_eV": {"r²SCAN": 3.41, "PBEsol": 3.55, "RPBE": 2.88}}}], "result": {"in the perfect crystal": {"carried_in_r²SCAN_by": "La in place of Rh, with one Rh vacancy", "activation_energy_eV": {"r²SCAN": 2.7, "PBEsol": 3.06, "RPBE": 2.53}}, "along [-101]": {"carried_in_r²SCAN_by": "La in place of Rh, with one Rh vacancy", "activation_energy_eV": {"r²SCAN": 3.45, "PBEsol": 4.09, "RPBE": 3.69}}, "along [1-21]": {"carried_in_r²SCAN_by": "La in place of Rh, with one Rh vacancy", "activation_energy_eV": {"r²SCAN": 3.45, "PBEsol": 4.09, "RPBE": 3.69}}, "segregation_energy_eV_negative_if_bound": {"r²SCAN": -6.22, "PBEsol": -6.28, "RPBE": -6.07}, "easiest_top_over_the_lowest_state_in_the_perfect_crystal_eV": {"r²SCAN": -2.77, "PBEsol": -2.19, "RPBE": -2.39}, "easiest_direction_less_the_perfect_crystal_eV": {"r²SCAN": 0.75, "PBEsol": 1.03, "RPBE": 1.16}, "agreement": "The methods agree on the sign. In r²SCAN, PBEsol and RPBE the activation energy is higher along the interface. They span 0.41 eV, or 35% of the largest.", "with_the_segregation_energy_counted": {"about": "That difference plus the segregation energy is the change in the activation energy of the flux of La, while it's dilute and in equilibrium with the perfect crystal. A strongly bound one soon fills its sites, and then gains less.", "easiest_direction_less_the_perfect_crystal_eV": {"r²SCAN": -5.47, "PBEsol": -5.25, "RPBE": -4.92}, "agreement": "The methods agree on the sign. In r²SCAN, PBEsol and RPBE that flux has a lower activation energy along the interface. They span 0.55 eV, or 10% of the largest."}, "log10_rates": {"about": "The common logarithm of (kT/h) exp(−E/kT), per second, with that activation energy as E. The prefactor is assumed, and entropies and correlation are left out, so it may be off by a few powers of ten.", "at_100_C": {"easiest direction": {"r²SCAN": -33.7, "PBEsol": -42.3, "RPBE": -36.9, "spread": 8.6}, "perfect crystal": {"r²SCAN": -23.6, "PBEsol": -28.4, "RPBE": -21.3, "spread": 7.1}}, "at_400_C": {"easiest direction": {"r²SCAN": -12.7, "PBEsol": -17.5, "RPBE": -14.5, "spread": 4.8}, "perfect crystal": {"r²SCAN": -7.1, "PBEsol": -9.8, "RPBE": -5.8, "spread": 4.0}}}}, "structures": {"of": "La in place of Rh, with one Rh vacancy, at the interface, relaxed in r²SCAN", "cell_A": [[9.4058, 2.3273, 0.0], [-6.7184, 6.982, 0.0], [1.2485, 0.1723, 25.9086]], "interface_at_z_A": 12.95, "symbols": "Si Si Si Si O O O O O O O O Rh Rh Rh Rh Rh Rh Rh Rh Rh Rh Rh Rh Rh O O O O O O O O Si Si Si Si O O O O O O O O Si Si Si Si O O O O O O O O Si Si Si Si O O O O O O O O Si Si Si Si O O O O O O O O Rh Rh Rh Rh Rh Rh Rh Rh Rh Rh Rh Rh Rh Rh Rh Rh Rh Rh Rh Rh Rh Rh Rh Rh Rh Rh Rh Rh Rh Rh Rh Rh Rh Rh Rh Rh Rh Rh Rh Rh Rh Rh Rh Rh Rh Rh Rh Rh Rh Rh Rh Rh Rh Rh Rh Rh Rh Rh Rh Rh Rh Rh Rh Rh Rh Rh Rh Rh Rh Rh Rh Rh Rh Rh Rh Rh Rh La", "lowest_form_A": [[6.76, 2.8, 22.11], [3.54, 5.82, 22.06], [2.09, 1.31, 22.21], [-1.37, 5.14, 22.06], [6.55, 1.61, 23.21], [3.37, 4.38, 22.75], [-4.51, 6.91, 23.08], [-1.42, 3.8, 22.94], [-1.53, 6.42, 23.09], [1.36, 2.38, 23.24], [3.61, 6.9, 23.31], [6.4, 4.16, 22.87], [-2.98, 6.44, 24.56], [2.43, 1.87, 24.94], [1.06, 4.14, 24.84], [-0.33, 6.39, 24.82], [5.12, 1.81, 24.82], [3.71, 4.15, 24.73], [2.33, 6.46, 24.86], [1.05, 8.77, 24.84], [6.4, 4.16, 24.82], [5.03, 6.44, 24.83], [3.72, 8.83, 24.82], [-0.25, 1.8, 24.83], [-1.66, 4.07, 24.86], [4.51, 1.36, 13.88], [1.04, 3.98, 13.74], [9.24, 1.77, 14.02], [5.52, 5.84, 13.54], [0.14, 6.4, 13.78], [3.57, 3.8, 14.25], [-4.13, 6.06, 14.08], [7.97, 3.98, 14.0], [0.92, 5.29, 14.72], [4.13, 2.5, 14.98], [-3.78, 4.65, 14.75], [9.01, 3.12, 14.89], [5.62, 2.9, 15.6], [2.23, 6.04, 15.27], [0.87, 1.59, 15.47], [-2.31, 4.78, 15.42], [0.16, 4.87, 16.07], [3.37, 1.74, 16.18], [4.71, 6.39, 15.95], [8.11, 2.53, 16.14], [6.65, 2.52, 16.82], [3.26, 6.0, 16.52], [1.9, 1.42, 16.71], [-1.31, 4.66, 16.67], [-0.42, 7.99, 17.24], [3.22, 4.55, 17.24], [-4.96, 6.9, 17.28], [-1.36, 3.18, 17.3], [-1.56, 5.76, 17.85], [1.64, 2.49, 17.9], [2.93, 7.1, 17.67], [6.54, 3.51, 18.06], [-1.0, 7.14, 18.49], [2.47, 3.76, 18.46], [3.64, 8.36, 18.39], [7.27, 4.86, 18.56], [-2.19, 7.92, 19.24], [1.38, 4.7, 19.16], [9.2, 2.25, 19.09], [6.13, 5.88, 19.01], [0.21, 6.96, 19.54], [3.57, 3.33, 19.56], [4.7, 7.96, 19.54], [-1.11, 2.25, 19.78], [1.04, 5.79, 20.28], [4.35, 2.14, 20.32], [5.68, 6.87, 20.19], [9.09, 3.27, 20.33], [5.8, 2.63, 20.81], [2.38, 6.3, 21.02], [1.16, 1.27, 20.88], [-2.46, 5.27, 20.88], [0.1, 5.16, 21.42], [3.55, 1.66, 21.64], [4.93, 5.98, 21.28], [8.28, 2.65, 21.58], [-2.89, 5.52, 1.05], [2.53, 0.87, 1.04], [1.18, 3.21, 1.11], [-0.19, 5.52, 1.03], [-1.52, 7.84, 1.12], [3.85, 3.2, 1.03], [2.51, 5.52, 1.11], [1.18, 7.87, 1.05], [6.55, 3.21, 1.04], [5.17, 5.53, 1.04], [3.88, 7.86, 1.06], [-0.17, 0.85, 1.1], [-1.53, 3.2, 1.11], [-1.5, 4.73, 3.28], [-2.82, 7.06, 3.28], [2.55, 2.41, 3.25], [1.2, 4.74, 3.27], [-0.15, 7.05, 3.25], [5.24, 2.4, 3.28], [3.89, 4.73, 3.26], [2.54, 7.06, 3.28], [7.91, 2.4, 3.24], [6.58, 4.73, 3.26], [-4.18, 4.75, 3.23], [-5.52, 7.06, 3.25], [-0.14, 2.41, 3.28], [-0.12, 3.97, 5.46], [-1.46, 6.29, 5.46], [3.91, 1.64, 5.47], [2.58, 3.96, 5.46], [1.24, 6.3, 5.45], [6.6, 1.64, 5.47], [5.26, 3.96, 5.45], [3.91, 6.29, 5.45], [2.57, 8.62, 5.46], [7.94, 3.96, 5.46], [-2.82, 3.96, 5.46], [-4.15, 6.29, 5.46], [1.22, 1.63, 5.46], [1.25, 3.2, 7.63], [-0.08, 5.53, 7.62], [-1.43, 7.85, 7.67], [3.93, 3.19, 7.67], [2.6, 5.52, 7.68], [1.25, 7.85, 7.65], [6.63, 3.18, 7.66], [5.28, 5.52, 7.63], [3.94, 7.85, 7.66], [-0.09, 0.86, 7.65], [-1.43, 3.19, 7.67], [-2.77, 5.52, 7.66], [2.6, 0.87, 7.66], [2.64, 2.41, 9.86], [1.31, 4.73, 9.84], [-0.06, 7.1, 9.83], [5.34, 2.42, 9.88], [3.94, 4.72, 9.85], [2.64, 7.06, 9.89], [7.99, 2.39, 9.88], [6.66, 4.71, 9.82], [5.32, 7.07, 9.81], [-5.42, 7.06, 9.85], [-0.05, 2.41, 9.81], [-1.39, 4.73, 9.85], [-2.74, 7.05, 9.87], [3.98, 1.61, 11.94], [2.7, 3.93, 12.42], [1.31, 6.33, 11.93], [5.32, 4.0, 11.94], [4.01, 6.32, 12.02], [2.71, 8.62, 11.99], [8.04, 4.02, 11.96], [-2.69, 3.97, 11.94], [-4.05, 6.3, 12.1], [1.3, 1.63, 11.94], [-0.02, 3.96, 11.96], [-1.38, 6.28, 11.96], [6.8, 1.75, 13.55]], "top_of_the_easiest_route_A": [[6.76, 2.8, 22.11], [3.54, 5.82, 22.06], [2.09, 1.31, 22.21], [-1.37, 5.14, 22.06], [6.55, 1.61, 23.21], [3.37, 4.38, 22.75], [-4.51, 6.91, 23.08], [-1.42, 3.8, 22.94], [-1.53, 6.42, 23.09], [1.36, 2.38, 23.24], [3.61, 6.9, 23.31], [6.4, 4.16, 22.87], [-2.98, 6.44, 24.56], [2.43, 1.87, 24.94], [1.06, 4.14, 24.84], [-0.33, 6.39, 24.82], [5.12, 1.81, 24.82], [3.71, 4.15, 24.73], [2.33, 6.46, 24.86], [1.05, 8.77, 24.84], [6.4, 4.16, 24.82], [5.03, 6.44, 24.83], [3.72, 8.83, 24.82], [-0.25, 1.8, 24.83], [-1.66, 4.07, 24.86], [4.99, 1.48, 13.73], [0.91, 4.33, 13.88], [9.8, 2.61, 13.82], [5.52, 5.96, 13.65], [0.38, 6.89, 14.41], [3.83, 3.78, 13.97], [-3.69, 6.17, 14.24], [7.93, 4.43, 14.02], [1.02, 5.52, 14.97], [4.4, 2.56, 14.86], [-3.53, 4.64, 14.83], [8.97, 3.55, 14.87], [5.63, 3.09, 15.74], [2.58, 6.01, 15.27], [0.7, 2.02, 15.71], [-1.96, 4.77, 15.41], [0.44, 5.03, 16.39], [3.33, 1.78, 15.78], [5.01, 6.52, 16.12], [8.19, 2.56, 15.93], [6.78, 2.55, 16.72], [3.53, 6.09, 16.61], [1.96, 1.6, 16.62], [-1.08, 4.74, 16.82], [-0.32, 8.04, 17.22], [3.46, 4.68, 17.37], [-4.91, 7.07, 17.18], [-1.23, 3.27, 17.42], [-1.56, 5.87, 17.87], [1.97, 2.57, 17.9], [3.02, 7.25, 17.61], [6.78, 3.5, 18.02], [-0.96, 7.26, 18.48], [2.62, 3.89, 18.53], [3.74, 8.51, 18.32], [7.34, 4.88, 18.6], [-2.18, 8.07, 19.17], [1.44, 4.79, 19.13], [9.27, 2.34, 19.05], [6.15, 5.86, 19.01], [0.22, 7.02, 19.57], [3.63, 3.49, 19.72], [4.8, 8.03, 19.43], [-1.08, 2.3, 19.86], [1.04, 5.83, 20.29], [4.36, 2.2, 20.35], [5.69, 6.9, 20.16], [9.1, 3.29, 20.35], [5.83, 2.63, 20.81], [2.36, 6.33, 21.06], [1.18, 1.28, 20.88], [-2.46, 5.28, 20.87], [0.09, 5.15, 21.38], [3.56, 1.64, 21.63], [4.89, 6.03, 21.23], [8.28, 2.64, 21.56], [-2.92, 5.52, 1.05], [2.5, 0.86, 1.03], [1.15, 3.2, 1.11], [-0.22, 5.52, 1.03], [-1.55, 7.83, 1.11], [3.82, 3.2, 1.03], [2.47, 5.51, 1.11], [1.15, 7.86, 1.04], [6.52, 3.21, 1.04], [5.14, 5.52, 1.05], [3.84, 7.85, 1.06], [-0.2, 0.85, 1.1], [-1.56, 3.2, 1.1], [-1.56, 4.72, 3.27], [-2.88, 7.05, 3.27], [2.48, 2.39, 3.25], [1.13, 4.73, 3.26], [-0.22, 7.04, 3.25], [5.17, 2.39, 3.27], [3.82, 4.72, 3.25], [2.48, 7.04, 3.28], [7.85, 2.39, 3.24], [6.51, 4.71, 3.27], [-4.24, 4.74, 3.24], [-5.58, 7.05, 3.24], [-0.2, 2.4, 3.26], [-0.22, 3.94, 5.45], [-1.56, 6.26, 5.46], [3.82, 1.61, 5.48], [2.48, 3.94, 5.44], [1.14, 6.28, 5.44], [6.51, 1.62, 5.45], [5.17, 3.94, 5.46], [3.83, 6.27, 5.44], [2.48, 8.6, 5.44], [7.86, 3.94, 5.46], [-2.9, 3.93, 5.45], [-4.24, 6.27, 5.45], [1.14, 1.61, 5.45], [1.12, 3.14, 7.64], [-0.21, 5.51, 7.61], [-1.55, 7.83, 7.66], [3.8, 3.16, 7.65], [2.47, 5.48, 7.61], [1.13, 7.83, 7.63], [6.51, 3.17, 7.67], [5.16, 5.5, 7.63], [3.83, 7.82, 7.64], [-0.21, 0.83, 7.65], [-1.56, 3.16, 7.66], [-2.89, 5.49, 7.64], [2.47, 0.84, 7.67], [2.41, 2.38, 10.01], [1.09, 4.69, 9.72], [-0.17, 7.05, 9.85], [5.14, 2.42, 9.8], [3.79, 4.73, 9.77], [2.47, 7.08, 9.74], [7.86, 2.37, 9.92], [6.46, 4.7, 9.86], [5.14, 7.04, 9.84], [-5.59, 6.97, 9.86], [-0.24, 2.36, 9.87], [-1.54, 4.69, 9.85], [-2.89, 7.03, 9.81], [3.87, 1.54, 11.91], [2.3, 3.26, 12.76], [2.3, 5.57, 11.77], [6.44, 1.72, 11.96], [4.96, 4.03, 11.97], [7.77, 3.99, 12.04], [-2.93, 3.95, 11.91], [-4.07, 6.27, 12.03], [0.92, 1.3, 12.02], [-0.08, 4.0, 11.98], [-1.44, 6.2, 11.93], [-1.66, 6.6, 14.37], [2.55, 7.52, 13.11]]}, "notes_on_the_results": {"doubts": ["For La as an interstitial, or on a site beside an interstitial Rh atom, at the interface: the host can rebuild around it into a structure that is 2.21 eV lower in r²SCAN, at the relaxations' settings. That was set aside, so its forms here are only metastable, and a route through rebuilt ones might have a lower top.", "For La as an interstitial, or on a site beside an interstitial Rh atom, at the interface: it probably lies lower just beyond the searched zone, so it may not stay at the interface."]}, "run_times": ["search for forms and paths on the learned potential PET-MAD, 38 runs (107 to 161 atoms): 1 to 4,292 s each on 8 vCPUs (AMD EPYC, AMD EPYC 9755, Intel Xeon).", "search for forms and paths on the learned potential PET-MAD, 5 runs (159 to 161 atoms): 40 to 11,992 s each on 16 vCPUs (AMD EPYC, AMD EPYC 9755).", "force constants on the learned potential PET-MAD, from which DFT's optimiser starts, 28 runs (159 to 161 atoms): 41 to 359 s each on 8 vCPUs (AMD EPYC, AMD EPYC 9755, Intel Xeon).", "r²SCAN relaxations of forms, paths and saddles in the DFT code, 42 runs (159 to 161 atoms): 13 to 936 s each on one H100.", "r²SCAN single point, with a search for lower electronic states, in the DFT code, 17 runs (107 to 161 atoms): 40 to 121 s each on one H100.", "PBEsol stresses of the perfect crystal, for its lattice, in the DFT code (1 atoms): 6 s on 16 vCPUs (AMD EPYC).", "PBEsol single point, with a search for lower electronic states, in the DFT code, 11 runs (107 to 161 atoms): 22 to 34 s each on one H100.", "RPBE stresses of the perfect crystal, for its lattice, in the DFT code (1 atoms): 5 s on 16 vCPUs (AMD EPYC).", "RPBE single point, with a search for lower electronic states, in the DFT code, 10 runs (107 to 161 atoms): 24 to 36 s each on one H100.", "RPBE single point, with a search for lower electronic states, in the DFT code (160 atoms): 27 s on one H200.", "r²SCAN relaxations of forms, paths and saddles in the DFT code, 4 runs (107 to 108 atoms): 496 to 1,015 s each on 8 vCPUs (AMD EPYC 9755).", "r²SCAN single point, with a search for lower electronic states, in the DFT code (108 atoms): 37 s on one H200."]}